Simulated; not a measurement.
{"formula": "HgPdF4", "space_group": "P2_1/c", "property": "magnetic ground state among collinear orders", "method": {"name": "r²SCAN", "program": "dft", "known_error": "On insulators without a U in our tests, it told rightly whether a magnet has a net moment or is an antiferromagnet in 124 of 135, missed measured ordered moments by 0.4 μB on average, and gave an order to 9 of 22 that really have none. Its competing phases and elements may have used any of our builds. Put on one zero, their energies agreed within 0.13 meV per atom in nine of ten, but about one magnetic run in fifty ended in another state."}, "notes": ["The moments are spins alone, and a site's is that within a sphere whose radius is about 0.4 of its atom's shortest bond.", "A label such as F1 counts that element's sites, in the structure's order.", "The values with spin–orbit coupling rest on a further run, with no atom moved and the spins started along c. All the others leave it out.", "With spin–orbit coupling a gap in r²SCAN is usually too narrow, so it needn't be nearer the real one than the gap without."], "caution": "Some of these results are doubtful; see the notes after them.", "values": {"magnetic_order": "antiferromagnetic", "kind_of_order_is_decided_in_this_method": true, "net_moment_μB_per_formula_unit": 0.0, "site_moments_μB": {"Pd": [1.37, -1.37], "F1": [0.06, -0.06]}, "with_spin_orbit": {"sizes_of_spin_moments_μB": {"Pd": 1.36}}, "without_it_on_the_same_k_points": {"sizes_of_spin_moments_μB": {"Pd": 1.37}}, "list_of_orders": [{"order": "spins opposed in all of the Pd–Pd pairs at 3.88 Å, none at 5.54 Å and all at 5.56 Å", "energy_meV_per_magnetic_atom": -43}, {"order": "the ground state's order (spins opposed in all of the Pd–Pd pairs at 3.88 Å, none at 5.54 Å and none at 5.56 Å)", "energy_meV_per_magnetic_atom": -43}, {"order": "spins opposed in half of the Pd–Pd pairs at 3.88 Å, none at 5.54 Å and all at 5.56 Å", "energy_meV_per_magnetic_atom": -23}, {"order": "spins opposed in half of the Pd–Pd pairs at 3.88 Å, all at 5.54 Å and all at 5.56 Å", "energy_meV_per_magnetic_atom": -23}, {"order": "parallel spins", "energy_meV_per_magnetic_atom": 0}]}, "structure": {"cell": {"a": 5.493, "b": 5.458, "c": 5.58, "beta": 92.07}, "sites": [["Hg", "2a", 0, 0, 0], ["Pd", "2d", 0.5, 0, 0.5], ["F", "4e", 0.1673, 0.1689, 0.3652], ["F", "4e", 0.3429, 0.6891, 0.3009]], "relaxed_in": "r²SCAN", "starting_structure": "a calculated one from the Materials Project"}, "ground_state": {"method": "r²SCAN", "program": "dft", "energy_above_hull_meV_per_atom": 14}, "notes_on_the_results": {"notes": ["By their coarse meshes of k-points, the list's energies can be several meV off.", "Spins are opposed in all of the Pd–Pd pairs at 3.90 Å and in none at 5.46 Å. The spins form alternating (001) layers, 2.8 Å apart.", "This is the lowest state found from 11 collinear starts. The list's distances and energies, per Pd, are from rougher runs with fewer k-points, on the structure relaxed from parallel spins. With the two compared states relaxed and with the full k-points, this state lies 50 meV per Pd below parallel spins. The order that is lowest in the list has no final run to set against this one, so the pattern of the opposed spins is in doubt. The list leaves out further states, from −23 up.", "Without a U, the gap in r²SCAN of a compound with moments on an open d shell can be several times too narrow."]}}